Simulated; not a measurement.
{"formula": "BaCO3", "space_group": "Pnma", "property": "point defect", "of": {"defect": "Na on Ba's site"}, "method": {"name": "r²SCAN supercell at one k-point, searched from several starting structures in PBEsol, relaxed in VASP, given its energies by single points in our DFT code, corrected for its size, and set against HSE06's band edges", "program": "VASP 6.6.1 for the supercells' structures, with our DFT code for their energies, our DFT code for the band edges and the permittivity, and pydefect 0.10.1 for the correction", "known_error": "Twenty-four acceptors' levels were 0.26 eV from measured ones on average, and mostly too deep, and localised holes were up to 0.8 eV too deep; formation energies were 0.5 eV off for Schottky and Frenkel pairs, nearly all in halides, and a like calculation of neutral oxygen vacancies was 0.8 eV off. All those tests but the oxygen vacancies' had VASP's energies for the supercells, and not our DFT code's. The cells weren't relaxed again in our DFT code, which would usually change the energies only slightly. A capture's relaxation and emission peak are more sensitive to that."}, "notes": ["Charges from +1 to −1 were calculated, in a supercell of 80 atoms whose images lie 11.0 Å apart. There, at one mean-value k-point, away from Γ, VASP relaxed eleven defect structures with PBEsol, and then, with r²SCAN, the best at each charge that the defect held. A relaxation stops, often at its first step in the second functional, once it is predicted to gain under 4 meV more in the first or 8 meV in the second, and that gain is counted. One that runs out of steps may have up to 50 meV left. The size correction (after Kumagai and Oba) uses a static permittivity of 6.9 to 7.8 by axis.", "The remaining notes are on the crystal's structure and ground state.", "The gap in r²SCAN is typically 20 to 30% too narrow, by our tests."], "caution": "Some of these results are doubtful; see the notes after them.", "values": {"host_band_gap_eV": 6.27, "stable_charges": [0, -1], "further_charges_may_be_stable": true, "transition_levels": [{"charges": "0/-1", "above_valence_band_eV": 1.78, "below_conduction_band_eV": 4.49, "kind": "hole localised at the defect"}], "formation_energy_with_fermi_level_at_valence_band_top_eV": {"0": 1.1, "-1": 2.88}, "formation_energy_with_fermi_level_in_mid_gap_eV": -0.25, "growth_for_these_energies": {"favours_the_defect": "most", "chemical_potentials_from_elements_at_0_K_eV": {"Na": -2.96, "Ba": -6.92}, "in_equilibrium_with": ["O₂ gas at 1000 K and 1 bar", "solid Na₂C₂O₅ from our own calculations"]}, "unpaired_electrons": {"0": 1, "-1": 0}, "capture_of_a_carrier": {"charge_before": 0, "captures": "electron", "zero_phonon_line_eV": 4.49, "relaxation_energy_eV": 1.14, "mean_phonon_energy_meV": 69, "huang_rhys_factor": null, "classical_barrier_to_nonradiative_capture_eV": 2.46, "emission_peak_if_radiative_eV": 3.35, "emission_width_at_300_K_eV": 0.71}}, "structure": {"cell": {"a": 6.396, "b": 5.332, "c": 8.948}, "sites": [["Ba", "4c", 0.2458, 0.25, 0.0838], ["C", "4c", 0.0823, 0.25, 0.7441], ["O", "4c", 0.0892, 0.25, 0.6001], ["O", "8d", 0.0825, 0.0406, 0.8163]], "relaxed_in": "r²SCAN", "starting_structure": "a measured one from the Crystallography Open Database"}, "ground_state": {"method": "r²SCAN", "program": "our DFT code", "energy_above_hull_meV_per_atom": 0, "magnetic_order": "none"}, "notes_on_the_results": {"notes": ["Aligned by the mean electrostatic potential, HSE06's valence-band top lies 0.88 eV below r²SCAN's, and its conduction-band bottom 0.43 eV above r²SCAN's, whose gap is 4.96 eV with the supercell's settings. Unless it is said below, a deep level stays put while those edges move, so its depth changes by that edge's shift.", "The formation energies and levels are from single points in our DFT code with r²SCAN, at the same k-point, on the structures that VASP relaxed: the perfect cell's and the defect's at charges of +1, 0 and −1, and also as the trapped hole distorts it. The elements' energies are our DFT code's too, as the chemical potentials are. The structures, the spins, the orbitals that decide which states count and the relaxation that follows a capture are VASP's. So are r²SCAN's own gap and band edges above, and the energy by which the perfect crystal traps a carrier, which therefore compares only roughly with the energies here.", "At the level (0/−1) the hole is localised on and around one O (one with 2 Ba, 1 C and 1 Na neighbours). Its energy is taken from the orbital that it empties, in the distorted cell with that orbital filled, since r²SCAN would spread it out, and moves with the valence-band top from r²SCAN to HSE06. It isn't known whether the defect can turn positive, since no starting structure put a second hole into the first one's distortion.", "At a charge of −1, it has 6 O at 2.53 to 2.98 Å and 2 C at 3.11 Å, where Ba had 9 O at 2.74 to 2.87 Å and 3 C at 3.22 Å (of which 1 C is now 3.59 Å away and 3 O are now 3.17 to 3.20 Å away), and lies 0.4 Å off the site. At a charge of 0 the defect has the localised hole. 41% of its orbital is on one O, with 56% in all on two more O nearby. The first O's bond to C, of 1.29 Å, shortens by 0.02 Å, its bond to Na, of 2.55 Å, lengthens by 0.67 Å, and its 2 bonds to Ba, of 2.74 to 2.84 Å, lengthen by 0.16 Å.", "At a charge of 0 the defect can capture an electron from the conduction-band bottom, which frees 4.49 eV. The atoms then move, by 5.5 amu^½ Å in mass-weighted distance, and give 1.14 eV to phonons, so the emission peaks at 3.35 eV. Of that relaxation, 0.42 eV is the correction for the cell's size, mostly for the ions' polarisation beyond it. The motion and its forces are only those within the cell. By the forces that set off that motion, the phonons' mean energy is 69 meV, and so the Huang–Rhys factor is 17. That makes the band 0.66 eV wide at half its height in the cold, and 0.71 eV at 300 K. The two states' parabolas cross 2.5 eV up, which is the classical barrier to capture without light. Any error in HSE06's gap passes into these energies. Stiff modes rule the phonons' mean energy, and far softer ones the atoms' motion, so that Huang–Rhys factor can't be trusted. The electron is taken from its band's edge, though by this method it first traps itself in this crystal, by 1.01 eV, which would lower the zero-phonon line by as much. In our tests in GaN, this method's emission peaks were 0.15 to 0.9 eV too low.", "By this method a hole also traps itself in the perfect crystal, by 0.82 eV, so no more than the rest of its depth binds it to the defect.", "O₂ is taken as no richer than at 1000 K and 1 bar, and all else is at 0 K. With the Fermi level less than 3.39 eV below the conduction-band bottom its energy is below zero, so it would form until it had pushed the Fermi level back.", "Only the nearest neighbours are listed, so longer bonds may be left out. HSE06 often makes so wide a gap too narrow, by a few tenths of an eV or, in the widest, by over 2 eV, so levels may lie further from one edge or both than is given, and one just inside the true gap may be missed. The edges' error also passes into the formation energies of charged states, and of those with a shallow or localised carrier."]}, "run_times": {"this_property": ["Our DFT code, r²SCAN single point, 6 runs: from 11 s (20 atoms, 36 k-points) to 2.7 min (80 atoms, 1 k-point, spin-polarised) on 4 vCPUs, summing to 5.1 min.", "Our DFT code, HSE06 single point (20 atoms, 24 k-points): 39 s on 16 vCPUs (AMD EPYC).", "Our DFT code, r²SCAN single point with band energies, 2 runs (20 atoms, 90 k-points): 13 s (bands at 4 k-points) and 22 s (bands at 14 k-points) on 4 vCPUs.", "Our DFT code, r²SCAN DFPT Γ-point phonons, permittivity and Born charges with their ground state (20 atoms, 36 k-points, further k-points of its own for the field's response): 31 s on 16 vCPUs (AMD EPYC).", "pydefect, finite-size charge corrections, 24 runs: 2 to 5 s each on 4 vCPUs, summing to 64 s.", "Its runs, timed or not, include those on the perfect crystal, and any on an element, but not those behind its hull of competing phases."]}}